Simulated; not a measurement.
{"formula": "YB4", "space_group": "P4/mbm", "property": "relaxed structure and ground state", "method": {"name": "revPBE", "program": "dft", "in_general": "The crystal is relaxed with density functional theory in a plane-wave PAW code, using revPBE, a GGA functional, with spin. DFT starts from a learned potential's guess (PET-MAD or PET-OMat) where that lies near the starting structure, and from the starting structure too where the guess goes far. A few collinear magnetic orders are tried wherever a moment survives, and the relaxation keeps the starting symmetry unless such an order lowers it. All this is at 0 K, for perfectly ordered crystals, without zero-point energy, spin–orbit coupling, a Hubbard U or long-range dispersion forces."}, "values": {"volume_Å3_per_atom": 10.3, "density_g_per_cm3": 4.26, "formation_energy_eV_per_atom": -0.589, "band_gap_eV": 0.0, "magnetic_order": "none"}, "structure": {"cell": {"a": 7.138, "c": 4.042}, "sites": [["Y", "4g", 0.182, 0.682, 0], ["B", "4e", 0, 0, 0.203], ["B", "4h", 0.413, 0.913, 0.5], ["B", "8j", 0.0385, 0.1762, 0.5]], "relaxed_in": "revPBE", "starting_structure": "a calculated one from the Materials Project", "before_relaxation": {"space_group": "P4/mbm", "cell": {"a": 7.104, "c": 4.019}, "sites": [["Y", "4g", 0.1823, 0.6823, 0], ["B", "4e", 0, 0, 0.203], ["B", "4h", 0.4128, 0.9128, 0.5], ["B", "8j", 0.0383, 0.1758, 0.5]]}}, "notes_on_the_results": {"notes": ["Relaxed YB₄: space group P4/mbm, 20 atoms in the primitive cell, 10.30 Å³ per atom, 4.26 g/cm³", "Neighbours: Y has 18 B at 2.74 to 3.09 Å and 5 Y (1 at 3.67 and 4 at 3.70 Å). B1 has 5 B (1 at 1.64 and 4 at 1.76 Å) and 4 Y at 2.74 Å. B2 has 3 B (2 at 1.73 and 1 at 1.76 Å) and 6 Y (4 at 2.87 and 2 at 3.09 Å). B3 has 5 B (1 at 1.73, 2 at 1.76 and 2 at 1.82 Å) and 4 Y (2 at 2.75 and 2 at 2.84 Å).", "Formation energy: −0.589 eV per atom, from hcp Y (space group P6_3/mmc) and α-rhombohedral B (space group R-3m).", "Magnetism: no moments survive from a start with parallel spins.", "Band gap (revPBE): none, so it is a metal. Its electrons could fill whole bands, but these overlap the next by at least 0.74 eV. The density of states at the Fermi level, averaged over about 0.1 eV, is 0.10 per eV per atom."]}, "run_times": {"this_calculation": ["revPBE single point, 4 runs (20 atoms): from 5 s (160 k-points, light settings) to 8 s (400 k-points) on 4 vCPUs (AMD EPYC), summing to 26 s.", "revPBE relaxation (20 atoms, 180 k-points, 5 steps): 4 s on 16 vCPUs (AMD EPYC).", "revPBE single point with band energies (20 atoms, 216 k-points, bands at 128 k-points): 4 s on 16 vCPUs (AMD EPYC).", "Together these used 3.9 vCPU-minutes."]}}